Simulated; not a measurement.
{"formula": "Nb3Pb", "space_group": "Pm-3n", "property": "relaxed structure and ground state", "method": {"name": "PBEsol", "program": "dft", "in_general": "The crystal is relaxed with density functional theory in a plane-wave PAW code, using PBEsol, a GGA functional, with spin. DFT starts from a learned potential's guess (PET-MAD or PET-OMat) where that lies near the starting structure, and from the starting structure too where the guess goes far. A few collinear magnetic orders are tried wherever a moment survives, and the relaxation keeps the starting symmetry unless such an order lowers it. All this is at 0 K, for perfectly ordered crystals, without zero-point energy, spin–orbit coupling, a Hubbard U or long-range dispersion forces."}, "structure": {"cell": {"a": 5.307}, "sites": [["Nb", "6c", 0.25, 0, 0.5], ["Pb", "2a", 0, 0, 0]], "relaxed_in": "PBEsol", "starting_structure": "a measured one from the Crystallography Open Database", "before_relaxation": {"space_group": "Pm-3n", "cell": {"a": 5.27}, "sites": [["Nb", "6c", 0.25, 0, 0.5], ["Pb", "2a", 0, 0, 0]]}}, "values": {"volume_Å3_per_atom": 18.68, "density_g_per_cm3": 10.8, "formation_energy_eV_per_atom": 0.068, "band_gap_eV": 0.0, "magnetic_order": "none"}, "measured": ["Measured at an unlisted temperature: a = 5.270 Å (Monatshefte für Chemie 94, 473, 1963; COD 1523834). The relaxed volume is 2.1% larger."], "notes_on_the_results": {"notes": ["Relaxed Nb₃Pb: space group Pm-3n, 8 atoms in the primitive cell, 18.68 Å³ per atom, 10.80 g/cm³", "Neighbours: Nb has 10 Nb (2 at 2.65 and 8 at 3.25 Å) and 4 Pb at 2.97 Å. Pb has 12 Nb at 2.97 Å [icosahedron].", "Formation energy: 0.068 eV per atom, from bcc Nb (space group Im-3m) and fcc Pb (space group Fm-3m).", "Magnetism: no moments. No lower state came from starting with parallel or opposed spins.", "Band gap (PBEsol): none, so it is a metal. The density of states at the Fermi level, averaged over about 0.1 eV, is 1.75 per eV per atom."]}, "run_times": {"this_calculation": ["PBEsol single point, 11 runs: from 3 s (8 atoms, 256 k-points, light settings) to 39 s (16 atoms, 128 k-points, spin-polarised, light settings) on 4 vCPUs, summing to 3.0 min.", "PBEsol relaxation (8 atoms, 256 k-points, 5 steps): 15 s on 4 vCPUs (Intel Xeon).", "PBEsol single point with band energies, 2 runs (8 atoms, 500 k-points, bands at 68 k-points): 24 to 29 s each on 4 vCPUs (Intel Xeon).", "Together these used 17 vCPU-minutes."]}}